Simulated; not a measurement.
{"formula": "BaScSb", "space_group": "I4/mmm", "property": "Mössbauer parameters", "of": {"nucleus": "121Sb"}, "method": {"name": "r²SCAN+rVV10", "program": "dft", "known_error": "In our tests its isomer shifts missed 16 measured ones by 0.5 mm/s on average, and its quadrupole couplings missed 83 measured ones of various elements, three of them Sb's, by 10% in the median."}, "notes": ["The parameters are for atoms at rest. Velocities are for the γ ray of 37.13 keV. The coupling is eQVzz, for the ground level's tabulated quadrupole moment Q of −543 mb (Stone, IAEA, INDC(NDS)-0833, 2021).", "The hyperfine field rests on the calculated magnetic order, leaves out its orbital and dipolar parts, and isn't given as a value. At Sb in Pd₂MnSb it was 15% too large (Phys. Rev. C 13, OSTI 7362589).", "The isomer shift is against InSb, from the density at the nucleus by a straight line that is fitted to the measured shifts of 16 sites. In our tests that line put InSb itself at +0.47 mm/s, and not at zero. How well it ranks similar crystals hasn't been tested.", "Spin–orbit coupling is left out, which can move the gradients at and beside Sb. In our tests it moved some heavy elements' by next to nothing, and Bi's in Bi₂Se₃ by over half.", "The gradients are those of the magnetic state, whose order, uneven filling of the orbitals or slight distortion can give a site a gradient or an asymmetry that the structure's symmetry forbids.", "The remaining notes are on the crystal's structure and ground state.", "r²SCAN+rVV10 can give a metal moments that are too large, or that the real one lacks, and can choose the wrong order."], "structure": {"cell": {"a": 4.721, "c": 17.571}, "sites": [["Ba", "4e", 0, 0, 0.1748], ["Sc", "4c", 0, 0.5, 0], ["Sb", "4e", 0, 0, 0.387]], "relaxed_in": "r²SCAN+rVV10", "starting_structure": "a calculated one from the Alexandria database"}, "values": {"sites": {"Sb": {"isomer_shift_mm_per_s": 1.51, "quadrupole_coupling_mm_per_s": 0.04, "Vzz_1e21_V_per_m2": -0.095, "asymmetry": 0, "Vzz_axis": "along c", "contact_hyperfine_field_T": null}}}, "ground_state": {"method": "r²SCAN+rVV10", "program": "dft", "energy_above_hull_meV_per_atom": 52, "magnetic_order": "ferromagnetic"}, "notes_on_the_results": {"notes": ["At Sb the calculation gives a contact hyperfine field of −5.5 T, counted as positive along the crystal's net spin moment.", "By Löwdin's projections, Sb's valence shell holds 1.53 s and 4.02 p electrons, of which the p orbital along the axis of Vzz holds 1.36 electrons, and the two across it 1.33 each on average. These counts move charge from anions to cations, so they compare only between sites with like neighbours, and to about 0.03 electron. In our tests an imbalance of under 0.2 electron followed the gradient poorly. In a few test crystals an s electron was worth about −19 mm/s of shift, and a p electron +1."]}, "run_times": {"this_property": ["r²SCAN+rVV10 single point with electric field gradients, 2 runs (6 atoms, spin-polarised): 41 s (1,125 k-points) and 1.8 min (2,304 k-points) on 16 vCPUs (Intel Xeon).", "r²SCAN+rVV10 single point (6 atoms, 512 k-points, spin-polarised): 30 s on 16 vCPUs (Intel Xeon).", "Together these used 47 vCPU-minutes."]}}